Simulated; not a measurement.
{"material": "Si₀.₄₃₇₅Ge₀.₅₆₂₅/Si₀.₂₈₁₂₅Ge₀.₅₉₃₇₅Sn₀.₁₂₅ on Si₀.₂₅Ge₀.₇₅(110)", "family": "junctions of silicon, germanium and tin", "design": {"substrate": "Si0.25Ge0.75", "face": "110", "first": "Si0.4375Ge0.5625", "second": "Si0.28125Ge0.59375Sn0.125"}, "junction": "Si₀.₄₃₇₅Ge₀.₅₆₂₅/Si₀.₂₈₁₂₅Ge₀.₅₉₃₇₅Sn₀.₁₂₅ on Si₀.₂₅Ge₀.₇₅(110)", "substrate": "Si0.25Ge0.75", "face": "110", "method": "VASP 6.6.1. Each layer is strained to the substrate's lattice and relaxed in r²SCAN+rVV10. Its band edges are HSE06's, plus the shift that spin–orbit coupling gives the valence edge in r²SCAN. A superlattice of the two, relaxed in r²SCAN, lines them up. An alloy's conduction edge is the centre of its lowest unfolded valley. In both layers, high levels have a lower weight in that centre, which falls to nothing between 1.2 and 1.6 eV above the mean energy of the lower half of the valley's weight. In both layers, the small cell gives only each valley's mean over its equivalent points, which is split as the same strain splits it in the parent crystals, by their HSE06 runs. A parent with no gap, or with no run under this sign of strain, takes a similar crystal's splitting. In group IV, X keeps the small cell's own splitting. An alloy's valence edge comes from the centre of its cell's three top levels, split again by the standard three-band formula, with its parents' calculated splitting under this strain and the cell's own strength of spin–orbit coupling. In the second layer, r²SCAN mixes the top of the valence band with conduction levels, so the spin–orbit shift is instead the three-band formula's, with a strength that is interpolated in composition between r²SCAN runs of layers in which the bands don't mix.", "check_against_measurements": {"summary": "Against 19 measured junctions on (001), the barrier for holes missed by 0.10 eV on average, which passed narrowly. Most were measured by only one laboratory each, 17 have pure silicon as one side, and only three differ in tin, by up to 10%. The four barriers for electrons all join silicon to alloys with at most 35% germanium, so those in germanium-rich or tin alloys are unchecked, as are junctions of germanium with its tin alloys, the (110) face and the gaps.", "properties": {"barrier for holes": {"bar": "met", "least_change_taken_as_resolved": "0.2 eV"}, "barrier for electrons": {"bar": "missed, with only four measured junctions against the six needed, though those were 0.05 eV off on average", "least_change_taken_as_resolved": "0.2 eV"}}}, "limits": "The atoms are at rest and the interfaces abrupt. Each layer is taken as coherent and uniform, whether or not it could be grown so. This method's gaps are mostly too small, by up to about 0.3 eV in cubic III–V compounds, 0.5 in cubic II–VI ones and 0.9 in ZnO, so it can close a narrow gap that is really open. Against the centre of the top levels in cells of 256 atoms, in r²SCAN without spin–orbit coupling, an alloy's valence edge was mostly within 0.04 eV, but up to 0.12 too low in alloys of very unlike anions, whose highest, partly localised level lay up to 0.18 above it. The small cell also mixes the valleys, so the conduction edge can lie 0.3 eV or more above the cell's lowest level, and is then uncertain by about 0.1. The interpolated coupling is only approximate, above all where the valence and conduction bands come close in HSE06 too. The three-band formula leaves out any real mixing of those bands under strain. The check against measurements was made without the lower weight of high levels, the parents' splitting of the valleys or the interpolated coupling, so it doesn't test those steps.", "definition": "A barrier is the step in energy that a carrier meets in passing from the first layer into the second, as the mean of the superlattice's two interfaces. For electrons it is the second layer's conduction edge less the first's, and for holes the first layer's valence edge less the second's.", "barriers_eV": {"HSE06": {"electrons": -0.012, "holes": -0.319}, "HSE06 with spin–orbit coupling": {"electrons": -0.012, "holes": -0.361}}, "alignment_as_calculated": "of type I, with both carriers in the second layer, though its smaller barrier is near enough to zero for the method's error to change the type", "first_layer": {"material": "Si0.4375Ge0.5625", "cell": "one special quasirandom structure of 32 atoms", "unstrained_a_by_Vegards_law_A": 5.555, "mean_strain_in_plane_percent": 0.74, "strain_along_growth_axis_percent": -0.53, "mean_tensile_stress_in_plane_GPa": 1.7, "mean_bond_lengths_A": {"Ge–Ge": 2.45, "Si–Ge": 2.407, "Si–Si": 2.37}, "band_gap_eV": {"HSE06": 0.993, "HSE06 with spin–orbit coupling": 0.952}, "HSE06_valleys_above_conduction_edge_eV": {"Δ": [0.0, 0.0, 0.04], "X": [0.14, 0.14, 0.11], "L": [0.24, 0.24, 0.35, 0.35], "Γ": [1.11]}, "splitting_of_top_two_valence_bands_from_its_parents_under_this_strain_eV": 0.067, "small_cells_own_highest_level_above_the_valence_edge_eV": 0.02, "structure_before_relaxing": {"cell_A": [[7.914, 0.0, 0.0], [0.0, 11.192, 0.0], [0.0, 0.0, 7.821]], "symbols": ["Si", "Ge", "Ge", "Si", "Ge", "Si", "Ge", "Si", "Si", "Si", "Ge", "Si", "Ge", "Si", "Ge", "Ge", "Ge", "Ge", "Si", "Si", "Ge", "Ge", "Si", "Ge", "Ge", "Ge", "Si", "Ge", "Ge", "Si", "Si", "Ge"], "positions_A": [[0.0, 0.0, 0.978], [0.0, 1.399, 2.933], [1.978, 2.798, 2.933], [1.978, 4.197, 0.978], [0.0, 0.0, 4.888], [0.0, 1.399, 6.844], [1.978, 2.798, 6.844], [1.978, 4.197, 4.888], [0.0, 5.596, 0.978], [0.0, 6.995, 2.933], [1.978, 8.394, 2.933], [1.978, 9.793, 0.978], [0.0, 5.596, 4.888], [0.0, 6.995, 6.844], [1.978, 8.394, 6.844], [1.978, 9.793, 4.888], [3.957, 0.0, 0.978], [3.957, 1.399, 2.933], [5.935, 2.798, 2.933], [5.935, 4.197, 0.978], [3.957, 0.0, 4.888], [3.957, 1.399, 6.844], [5.935, 2.798, 6.844], [5.935, 4.197, 4.888], [3.957, 5.596, 0.978], [3.957, 6.995, 2.933], [5.935, 8.394, 2.933], [5.935, 9.793, 0.978], [3.957, 5.596, 4.888], [3.957, 6.995, 6.844], [5.935, 8.394, 6.844], [5.935, 9.793, 4.888]]}, "structure_after_relaxing": {"cell_A": [[7.914, 0.0, 0.0], [0.0, 11.192, 0.0], [0.0, 0.0, 7.814]], "symbols": ["Si", "Ge", "Ge", "Si", "Ge", "Si", "Ge", "Si", "Si", "Si", "Ge", "Si", "Ge", "Si", "Ge", "Ge", "Ge", "Ge", "Si", "Si", "Ge", "Ge", "Si", "Ge", "Ge", "Ge", "Si", "Ge", "Ge", "Si", "Si", "Ge"], "positions_A": [[0.013, -0.004, 0.947], [-0.023, 1.409, 2.896], [1.969, 2.851, 2.923], [1.947, 4.245, 0.969], [-0.017, 0.023, 4.915], [-0.022, 1.408, 6.871], [1.94, 2.822, 6.846], [1.965, 4.22, 4.892], [-0.013, 5.593, 0.976], [-0.022, 6.983, 2.898], [1.939, 8.393, 2.892], [1.945, 9.819, 0.967], [0.015, 5.62, 4.884], [-0.023, 6.981, 6.869], [1.97, 8.362, 6.876], [1.967, 9.794, 4.892], [3.941, -0.033, 0.976], [3.98, 1.438, 2.916], [5.945, 2.82, 2.894], [5.97, 4.192, 0.97], [3.975, -0.003, 4.884], [3.981, 1.437, 6.851], [5.973, 2.793, 6.876], [5.949, 4.163, 4.891], [3.972, 5.562, 0.946], [3.979, 7.009, 2.917], [5.972, 8.362, 2.92], [5.969, 9.764, 0.968], [3.941, 5.592, 4.914], [3.978, 7.006, 6.851], [5.942, 8.334, 6.846], [5.949, 9.733, 4.891]]}}, "second_layer": {"material": "Si0.28125Ge0.59375Sn0.125", "cell": "one special quasirandom structure of 32 atoms", "unstrained_a_by_Vegards_law_A": 5.699, "mean_strain_in_plane_percent": -1.81, "strain_along_growth_axis_percent": 0.88, "mean_tensile_stress_in_plane_GPa": -3.0, "mean_bond_lengths_A": {"Ge–Ge": 2.439, "Ge–Sn": 2.567, "Si–Ge": 2.393, "Si–Si": 2.365, "Si–Sn": 2.55, "Sn–Sn": 2.688}, "band_gap_eV": {"HSE06": 0.661, "HSE06 with spin–orbit coupling": 0.579}, "HSE06_valleys_above_conduction_edge_eV": {"Δ": [0.2, 0.2, 0.0], "X": [0.25, 0.23, 0.04], "L": [0.46, 0.46, 0.12, 0.12], "Γ": [0.73]}, "splitting_of_top_two_valence_bands_by_the_three_band_formula_eV": 0.117, "small_cells_own_highest_level_above_the_valence_edge_without_the_coupling_eV": 0.1, "structure_before_relaxing": {"cell_A": [[7.914, 0.0, 0.0], [0.0, 11.192, 0.0], [0.0, 0.0, 8.148]], "symbols": ["Sn", "Si", "Ge", "Sn", "Ge", "Si", "Ge", "Ge", "Si", "Ge", "Ge", "Ge", "Ge", "Si", "Ge", "Ge", "Sn", "Ge", "Ge", "Ge", "Ge", "Si", "Si", "Si", "Sn", "Ge", "Si", "Ge", "Ge", "Ge", "Si", "Ge"], "positions_A": [[0.0, 0.0, 1.019], [0.0, 1.399, 3.056], [1.978, 2.798, 3.056], [1.978, 4.197, 1.019], [0.0, 0.0, 5.093], [0.0, 1.399, 7.13], [1.978, 2.798, 7.13], [1.978, 4.197, 5.093], [0.0, 5.596, 1.019], [0.0, 6.995, 3.056], [1.978, 8.394, 3.056], [1.978, 9.793, 1.019], [0.0, 5.596, 5.093], [0.0, 6.995, 7.13], [1.978, 8.394, 7.13], [1.978, 9.793, 5.093], [3.957, 0.0, 1.019], [3.957, 1.399, 3.056], [5.935, 2.798, 3.056], [5.935, 4.197, 1.019], [3.957, 0.0, 5.093], [3.957, 1.399, 7.13], [5.935, 2.798, 7.13], [5.935, 4.197, 5.093], [3.957, 5.596, 1.019], [3.957, 6.995, 3.056], [5.935, 8.394, 3.056], [5.935, 9.793, 1.019], [3.957, 5.596, 5.093], [3.957, 6.995, 7.13], [5.935, 8.394, 7.13], [5.935, 9.793, 5.093]]}, "structure_after_relaxing": {"cell_A": [[7.914, 0.0, 0.0], [0.0, 11.192, 0.0], [0.0, 0.0, 8.13]], "symbols": ["Sn", "Si", "Ge", "Sn", "Ge", "Si", "Ge", "Ge", "Si", "Ge", "Ge", "Ge", "Ge", "Si", "Ge", "Ge", "Sn", "Ge", "Ge", "Ge", "Ge", "Si", "Si", "Si", "Sn", "Ge", "Si", "Ge", "Ge", "Ge", "Si", "Ge"], "positions_A": [[-0.02, 0.059, 1.013], [-0.022, 1.425, 3.178], [1.94, 2.749, 3.188], [1.868, 4.119, 1.008], [-0.033, 0.033, 5.086], [-0.044, 1.446, 6.984], [1.972, 2.72, 6.975], [1.969, 4.238, 5.093], [-0.101, 5.687, 0.979], [-0.057, 6.967, 3.054], [1.95, 8.383, 3.097], [1.97, 9.645, 1.007], [-0.041, 5.611, 5.117], [-0.054, 6.975, 7.106], [1.919, 8.355, 7.07], [1.948, 9.825, 5.096], [3.981, 0.025, 0.98], [3.988, 1.439, 3.155], [5.986, 2.852, 3.12], [6.048, 4.104, 0.976], [3.993, -0.007, 5.114], [4.014, 1.464, 6.997], [5.959, 2.822, 7.037], [5.948, 4.207, 5.114], [4.049, 5.69, 1.017], [3.998, 7.073, 3.182], [5.952, 8.403, 3.103], [5.948, 9.582, 1.011], [3.997, 5.582, 5.09], [3.992, 7.078, 6.989], [5.978, 8.377, 7.06], [5.97, 9.76, 5.089]]}}, "superlattice_before_relaxing": {"cell_A": [[7.914, 0.0, 0.0], [0.0, 11.192, 0.0], [0.0, 0.0, 31.889]], "symbols": ["Si", "Ge", "Ge", "Si", "Ge", "Si", "Ge", "Si", "Si", "Si", "Ge", "Si", "Ge", "Si", "Ge", "Ge", "Ge", "Ge", "Si", "Si", "Ge", "Ge", "Si", "Ge", "Ge", "Ge", "Si", "Ge", "Ge", "Si", "Si", "Ge", "Si", "Ge", "Ge", "Si", "Ge", "Si", "Ge", "Si", "Si", "Si", "Ge", "Si", "Ge", "Si", "Ge", "Ge", "Ge", "Ge", "Si", "Si", "Ge", "Ge", "Si", "Ge", "Ge", "Ge", "Si", "Ge", "Ge", "Si", "Si", "Ge", "Sn", "Si", "Ge", "Sn", "Ge", "Si", "Ge", "Ge", "Si", "Ge", "Ge", "Ge", "Ge", "Si", "Ge", "Ge", "Sn", "Ge", "Ge", "Ge", "Ge", "Si", "Si", "Si", "Sn", "Ge", "Si", "Ge", "Ge", "Ge", "Si", "Ge", "Sn", "Si", "Ge", "Sn", "Ge", "Si", "Ge", "Ge", "Si", "Ge", "Ge", "Ge", "Ge", "Si", "Ge", "Ge", "Sn", "Ge", "Ge", "Ge", "Ge", "Si", "Si", "Si", "Sn", "Ge", "Si", "Ge", "Ge", "Ge", "Si", "Ge"], "positions_A": [[0.013, 11.188, 0.947], [7.891, 1.409, 2.896], [1.969, 2.851, 2.923], [1.947, 4.245, 0.969], [7.897, 0.023, 4.915], [7.892, 1.408, 6.871], [1.94, 2.822, 6.846], [1.965, 4.22, 4.892], [7.901, 5.593, 0.976], [7.892, 6.983, 2.898], [1.939, 8.393, 2.892], [1.945, 9.819, 0.967], [0.015, 5.62, 4.884], [7.891, 6.981, 6.869], [1.97, 8.362, 6.876], [1.967, 9.794, 4.892], [3.941, 11.159, 0.976], [3.98, 1.438, 2.916], [5.945, 2.82, 2.894], [5.97, 4.192, 0.97], [3.975, 11.189, 4.884], [3.981, 1.437, 6.851], [5.973, 2.793, 6.876], [5.949, 4.163, 4.891], [3.972, 5.562, 0.946], [3.979, 7.009, 2.917], [5.972, 8.362, 2.92], [5.969, 9.764, 0.968], [3.941, 5.592, 4.914], [3.978, 7.006, 6.851], [5.942, 8.334, 6.846], [5.949, 9.733, 4.891], [0.013, 11.188, 8.762], [7.891, 1.409, 10.711], [1.969, 2.851, 10.737], [1.947, 4.245, 8.783], [7.897, 0.023, 12.729], [7.892, 1.408, 14.685], [1.94, 2.822, 14.66], [1.965, 4.22, 12.707], [7.901, 5.593, 8.79], [7.892, 6.983, 10.712], [1.939, 8.393, 10.706], [1.945, 9.819, 8.781], [0.015, 5.62, 12.698], [7.891, 6.981, 14.683], [1.97, 8.362, 14.69], [1.967, 9.794, 12.706], [3.941, 11.159, 8.79], [3.98, 1.438, 10.73], [5.945, 2.82, 10.708], [5.97, 4.192, 8.784], [3.975, 11.189, 12.698], [3.981, 1.437, 14.665], [5.973, 2.793, 14.69], [5.949, 4.163, 12.705], [3.972, 5.562, 8.76], [3.979, 7.009, 10.731], [5.972, 8.362, 10.734], [5.969, 9.764, 8.782], [3.941, 5.592, 12.728], [3.978, 7.006, 14.665], [5.942, 8.334, 14.661], [5.949, 9.733, 12.705], [7.894, 0.059, 16.641], [7.892, 1.425, 18.806], [1.94, 2.749, 18.817], [1.868, 4.119, 16.637], [7.881, 0.033, 20.714], [7.87, 1.446, 22.612], [1.972, 2.72, 22.604], [1.969, 4.238, 20.721], [7.813, 5.687, 16.607], [7.857, 6.967, 18.682], [1.95, 8.383, 18.725], [1.97, 9.645, 16.635], [7.873, 5.611, 20.745], [7.86, 6.975, 22.734], [1.919, 8.355, 22.698], [1.948, 9.825, 20.724], [3.981, 0.025, 16.608], [3.988, 1.439, 18.783], [5.986, 2.852, 18.748], [6.048, 4.104, 16.604], [3.993, 11.185, 20.742], [4.014, 1.464, 22.625], [5.959, 2.822, 22.665], [5.948, 4.207, 20.742], [4.049, 5.69, 16.646], [3.998, 7.073, 18.81], [5.952, 8.403, 18.731], [5.948, 9.582, 16.639], [3.997, 5.582, 20.718], [3.992, 7.078, 22.617], [5.978, 8.377, 22.689], [5.97, 9.76, 20.717], [7.894, 0.059, 24.771], [7.892, 1.425, 26.937], [1.94, 2.749, 26.947], [1.868, 4.119, 24.767], [7.881, 0.033, 28.845], [7.87, 1.446, 30.742], [1.972, 2.72, 30.734], [1.969, 4.238, 28.851], [7.813, 5.687, 24.738], [7.857, 6.967, 26.812], [1.95, 8.383, 26.855], [1.97, 9.645, 24.765], [7.873, 5.611, 28.875], [7.86, 6.975, 30.865], [1.919, 8.355, 30.828], [1.948, 9.825, 28.854], [3.981, 0.025, 24.738], [3.988, 1.439, 26.913], [5.986, 2.852, 26.878], [6.048, 4.104, 24.734], [3.993, 11.185, 28.872], [4.014, 1.464, 30.756], [5.959, 2.822, 30.795], [5.948, 4.207, 28.872], [4.049, 5.69, 24.776], [3.998, 7.073, 26.94], [5.952, 8.403, 26.861], [5.948, 9.582, 24.769], [3.997, 5.582, 28.848], [3.992, 7.078, 30.748], [5.978, 8.377, 30.819], [5.97, 9.76, 28.847]]}, "superlattice_after_relaxing": {"cell_A": [[7.914, 0.0, 0.0], [0.0, 11.192, 0.0], [0.0, 0.0, 31.889]], "symbols": ["Si", "Ge", "Ge", "Si", "Ge", "Si", "Ge", "Si", "Si", "Si", "Ge", "Si", "Ge", "Si", "Ge", "Ge", "Ge", "Ge", "Si", "Si", "Ge", "Ge", "Si", "Ge", "Ge", "Ge", "Si", "Ge", "Ge", "Si", "Si", "Ge", "Si", "Ge", "Ge", "Si", "Ge", "Si", "Ge", "Si", "Si", "Si", "Ge", "Si", "Ge", "Si", "Ge", "Ge", "Ge", "Ge", "Si", "Si", "Ge", "Ge", "Si", "Ge", "Ge", "Ge", "Si", "Ge", "Ge", "Si", "Si", "Ge", "Sn", "Si", "Ge", "Sn", "Ge", "Si", "Ge", "Ge", "Si", "Ge", "Ge", "Ge", "Ge", "Si", "Ge", "Ge", "Sn", "Ge", "Ge", "Ge", "Ge", "Si", "Si", "Si", "Sn", "Ge", "Si", "Ge", "Ge", "Ge", "Si", "Ge", "Sn", "Si", "Ge", "Sn", "Ge", "Si", "Ge", "Ge", "Si", "Ge", "Ge", "Ge", "Ge", "Si", "Ge", "Ge", "Sn", "Ge", "Ge", "Ge", "Ge", "Si", "Si", "Si", "Sn", "Ge", "Si", "Ge", "Ge", "Ge", "Si", "Ge"], "positions_A": [[0.009, 11.205, 0.902], [7.891, 1.418, 2.849], [1.967, 2.858, 2.886], [1.947, 4.24, 0.934], [7.896, 0.027, 4.857], [7.891, 1.417, 6.807], [1.939, 2.829, 6.784], [1.966, 4.233, 4.843], [7.899, 5.59, 0.906], [7.893, 6.987, 2.828], [1.94, 8.404, 2.818], [1.943, 9.841, 0.892], [0.017, 5.634, 4.826], [7.89, 6.989, 6.818], [1.97, 8.37, 6.824], [1.966, 9.798, 4.831], [3.946, 11.187, 0.887], [3.981, 1.446, 2.85], [5.947, 2.826, 2.835], [5.967, 4.185, 0.903], [3.977, 11.192, 4.817], [3.984, 1.445, 6.786], [5.976, 2.805, 6.817], [5.95, 4.177, 4.831], [3.971, 5.548, 0.932], [3.979, 7.019, 2.873], [5.974, 8.368, 2.855], [5.973, 9.782, 0.908], [3.942, 5.604, 4.867], [3.981, 7.018, 6.798], [5.945, 8.343, 6.795], [5.952, 9.735, 4.832], [0.014, 11.198, 8.692], [7.894, 1.425, 10.628], [1.973, 2.865, 10.658], [1.948, 4.255, 8.712], [7.886, 0.02, 12.623], [7.877, 1.437, 14.522], [1.94, 2.765, 14.475], [1.968, 4.244, 12.614], [7.902, 5.601, 8.741], [7.896, 6.993, 10.669], [1.94, 8.407, 10.667], [1.943, 9.829, 8.731], [0.014, 5.629, 12.659], [7.866, 6.964, 14.669], [1.95, 8.327, 14.646], [1.957, 9.806, 12.683], [3.942, 11.167, 8.728], [3.979, 1.441, 10.672], [5.943, 2.826, 10.655], [5.97, 4.2, 8.73], [3.987, 11.178, 12.638], [4.01, 1.47, 14.561], [5.991, 2.822, 14.621], [5.95, 4.19, 12.645], [3.972, 5.571, 8.696], [3.978, 7.02, 10.66], [5.974, 8.362, 10.687], [5.973, 9.771, 8.734], [3.945, 5.601, 12.646], [3.989, 7.065, 14.528], [5.952, 8.343, 14.62], [5.96, 9.736, 12.659], [7.897, 0.041, 16.682], [7.891, 1.412, 18.852], [1.939, 2.741, 18.855], [1.868, 4.125, 16.673], [7.882, 0.028, 20.771], [7.87, 1.436, 22.678], [1.97, 2.715, 22.667], [1.966, 4.225, 20.771], [7.816, 5.693, 16.677], [7.853, 6.961, 18.752], [1.95, 8.366, 18.795], [1.968, 9.621, 16.709], [7.871, 5.598, 20.805], [7.859, 6.967, 22.786], [1.919, 8.346, 22.748], [1.948, 9.818, 20.782], [3.974, 0.001, 16.697], [3.99, 1.435, 18.852], [5.988, 2.846, 18.807], [6.057, 4.108, 16.672], [3.99, 11.182, 20.811], [4.012, 1.459, 22.693], [5.958, 2.809, 22.724], [5.949, 4.192, 20.804], [4.054, 5.697, 16.661], [4.001, 7.055, 18.853], [5.951, 8.397, 18.792], [5.946, 9.564, 16.694], [3.998, 5.567, 20.767], [3.991, 7.063, 22.673], [5.977, 8.367, 22.74], [5.967, 9.756, 20.774], [7.893, 0.049, 24.843], [7.888, 1.412, 27.018], [1.936, 2.738, 27.026], [1.862, 4.112, 24.84], [7.89, 0.04, 28.951], [7.884, 1.42, 30.905], [1.971, 2.78, 30.921], [1.966, 4.213, 28.946], [7.809, 5.681, 24.784], [7.85, 6.954, 26.853], [1.948, 8.367, 26.892], [1.969, 9.634, 24.812], [7.874, 5.602, 28.914], [7.886, 6.992, 30.878], [1.94, 8.392, 30.867], [1.955, 9.816, 28.874], [3.978, 0.019, 24.803], [3.99, 1.44, 26.974], [5.989, 2.849, 26.93], [6.048, 4.096, 24.786], [3.98, 11.198, 28.937], [3.986, 1.433, 30.868], [5.942, 2.793, 30.866], [5.948, 4.181, 28.933], [4.048, 5.68, 24.841], [4.002, 7.061, 27.013], [5.952, 8.404, 26.907], [5.944, 9.575, 24.816], [3.995, 5.573, 28.933], [3.985, 7.021, 30.886], [5.972, 8.367, 30.855], [5.96, 9.759, 28.893]]}, "run_times": ["r²SCAN+rVV10 relaxation of a strained layer in VASP, 2 runs (32 atoms): 1,373 to 1,906 s each on 16 vCPUs (AMD EPYC).", "r²SCAN and HSE06 levels of a strained layer in VASP, 2 runs (32 atoms): 2,281 to 2,521 s each on 16 vCPUs (AMD EPYC, Intel Xeon).", "r²SCAN levels of a strained layer, without and with spin–orbit coupling, in VASP, 2 runs (32 atoms): 611 to 749 s each on 16 vCPUs (AMD EPYC).", "r²SCAN relaxation of the superlattice in VASP (128 atoms): 1,999 s on 60 vCPUs (AMD EPYC)."]}